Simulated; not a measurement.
{"formula": "Sc3RhInAl2Ge2", "space_group": "Amm2", "property": "optical response and colour of a metal", "method": {"name": "r²SCAN", "program": "dft", "known_error": "In our tests on 21 metals, its reflectance near 633 nm missed the measured one by 4 percentage points in the median, but by 19 to 28 in copper, TiN and AuAl₂, and in an earlier test by 38 in VN."}, "notes": ["The spectrum is that of independent particles, without local fields or spin–orbit coupling. The free electrons' damping isn't calculated, but taken as 0.1 eV. The transitions between bands are smeared by 0.1 eV, and their lifetimes, which would smooth peaks and dips, are left out.", "A reflectance is a flat surface's at normal incidence, and the colour is that of its mirror reflection in daylight. They and ε are means over polarisations. The film is free-standing and has that mean ε, and the sunlight is AM1.5G. The sphere is far smaller than the wavelength, and a value for a range is a mean over photon energy.", "The lowest plasmon is taken as the first energy at which ε₁ rises through zero with an ε₂ under 2, or under 5 if that zero is sharp. The strongest peak of energy loss can lie far higher. Over 8 eV ε₁ often grazes zero, so the plasmon can be many eV wide, and another zero could have counted. Its energy hasn't been tested against measurement."], "values": {"unscreened_plasma_energy_of_free_electrons_eV": 2.68, "least_unscreened_plasma_energy_over_polarisations_eV": 2.63, "polarisation_of_plasmon_and_onset": "none, as they are those of the mean ε", "lowest_plasmon_eV": 15.34, "interband_onset_eV": null, "reflectance_percent": {"450 nm": 50, "550 nm": 48, "633 nm": 48, "650 nm": 48}, "permittivity_at_633_nm": {"ε1": 10, "ε2": 19}, "interband_ε2": {"0.5 eV": 18, "0.75 eV": 10, "1 eV": 19, "1.25 eV": 21, "1.5 eV": 21, "2 eV": 19, "3 eV": 17, "5 eV": 9.7}, "colour_CIELAB": {"L*": 75, "a*": 0, "b*": -2, "C*": 2}, "sunlight_absorbed_by_an_opaque_piece_percent": 51, "daylight_through_a_10_nm_film_percent": 22, "width_of_hyperbolic_range_eV": 0.0, "absorption_of_a_small_sphere_in_water_um2_per_um3": {"400 to 700 nm": 10, "700 to 1350 nm": 3.9}, "mean_interband_ε2_from_800_to_2500_nm": 17}, "structure": {"cell": {"a": 4.085, "b": 11.626, "c": 6.858}, "sites": [["Sc", "2a", 0, 0, 0], ["Sc", "4d", 0, 0.2079, 0.3822], ["Rh", "2a", 0, 0, 0.6126], ["In", "2b", 0.5, 0, 0.347], ["Al", "4e", 0.5, 0.1178, 0.7148], ["Ge", "4e", 0.5, 0.1731, 0.0835]], "relaxed_in": "r²SCAN", "starting_structure": "a calculated one from the Open Quantum Materials Database"}, "ground_state": {"method": "r²SCAN", "program": "dft", "energy_above_hull_meV_per_atom": 24, "magnetic_order": "none"}, "notes_on_the_results": {"notes": ["The free electrons' plasma energy is 2.68 eV (2.7 along a, 2.7 along b and 2.6 along c). The mean ε₁ first rises through zero at 0.61 eV, but with an ε₂ of 15 that is too damped to count as a plasmon. The lowest zero that is sharp, or has little loss, is the plasmon at 15.34 eV.", "Up to 8 eV, the mean ε₂ of the transitions between bands has a local peak of 22 at 1.2 eV. It is already over 1 at 0.3 eV, the lowest energy that is looked at, so no onset is given. A clear window, in which it stays under 1 just above the plasmon, is looked for only where the plasmon lies under 5 eV.", "At 633 nm, depending on the polarisation, it reflects 47% along a, 47% along b and 49% along c, a contrast of 3 points by the unrounded values.", "The absorption of a small sphere of it in water has no strong, clear peak between 0.5 and 5 eV, but rises to 55 μm² per μm³ by 5 eV. The sphere's plasmon needs ε₁ near −3.5 and a small ε₂.", "From 2.61 eV to 2.83 eV, ε₁ is negative for one polarisation and positive for another, and that is the widest of several such stretches. But to count as hyperbolic it has to be larger in size than ε₂ in both, and no such range is 0.05 eV wide. Within that stretch it comes nearest at 2.72 eV, where ε is 8.8 + 15i along a, 7.4 + 23i along b and −1.6 + 21i along c."]}, "run_times": {"this_property": ["r²SCAN single point with independent-particle optics (9 atoms, 360 k-points, 180-point k-mesh for the optics, 118 bands, k·p interpolation between the k-points): 1.7 min on 4 vCPUs (AMD EPYC)."]}}